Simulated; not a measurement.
{"formula": "HfZrRuRh", "space_group": "F-43m", "property": "orbital make-up of the electronic states", "method": {"name": "r²SCAN, with Löwdin's projections of the states", "program": "our DFT code", "known_error": "In our tests on 61 crystals, our DFT code and VASP agreed within 0.05 eV on a centre and 1 point on a share nine times in ten, but another choice of orbitals often changes a share by 10 to 60% of itself, and typically moves a centre by 0.1 eV, or by 0.3 for an early metal's d and 0.7 for a metal's p."}, "notes": ["Our DFT code projects the states on free atoms' orbitals, made orthogonal by Löwdin's method, and our own script averages over energy, so counts and shares are approximate.", "A shell's centre is the mean energy of the middle 80% of its filled states, over all its element's atoms, and its marks are the means around their 10% and 90% points. Its count includes its share of the bonds, so a formally empty shell has one too.", "Energies are from the Fermi level, and states are counted down to −12 eV, or −17 for Hf 5d and Zr 4d. A shell may have gaps between its marks, so its centre is a mean and needn't be a level. Weight in a distant band can pull a mark far out, and the centre too.", "Densities of states are of both spins, and are converged to about 5%, except beside narrow peaks and in dips. Those at the Fermi level are averaged over about 0.1 eV, so beside a steep edge they take in its tail.", "The rest of the states lies in shells that aren't named, such as most elements' outer s, or in no orbital, as between the atoms. Most metals' empty p shells aren't projected on, so their neighbours' counts and shares take in part of that weight.", "These states are calculated without spin–orbit coupling, which would split Hf 5d."], "structure": {"cell": {"a": 6.51}, "sites": [["Hf", "4a", 0, 0, 0], ["Zr", "4b", 0.5, 0.5, 0.5], ["Ru", "4c", 0.25, 0.25, 0.25], ["Rh", "4d", 0.75, 0.75, 0.75]], "relaxed_in": "r²SCAN", "starting_structure": "a calculated one from the Open Quantum Materials Database"}, "values": {"filled_shells": {"Hf 5d": {"electrons_per_atom": 2.8, "centre_eV": -3.24, "lower_mark_eV": -4.8, "upper_mark_eV": -1.0}, "Zr 4d": {"electrons_per_atom": 2.9, "centre_eV": -3.23, "lower_mark_eV": -5.0, "upper_mark_eV": -0.9}, "Ru 4d": {"electrons_per_atom": 7.4, "centre_eV": -2.95, "lower_mark_eV": -4.6, "upper_mark_eV": -1.7}, "Rh 4d": {"electrons_per_atom": 8.3, "centre_eV": -3.5, "lower_mark_eV": -4.8, "upper_mark_eV": -1.7}}, "states_at_the_fermi_level_per_eV_per_atom": 0.77, "mean_states_per_eV_per_atom_in_ranges_from_the_fermi_level": {"−1.5 to 0 eV": 0.36, "−0.3 to 0 eV": 0.64, "0 to 0.3 eV": 0.86, "0 to 1.5 eV": 1.1}, "shares_at_the_fermi_level_percent": {"Rh 4d": 30, "Zr 4d": 22, "Hf 5d": 19, "Ru 4d": 18, "the rest": 11}, "states_at_the_fermi_level_per_eV_per_atom_of_its_element": {"Hf 5d": 0.58, "Zr 4d": 0.68, "Ru 4d": 0.57, "Rh 4d": 0.92}}, "ground_state": {"method": "r²SCAN", "program": "our DFT code", "energy_above_hull_meV_per_atom": 74, "magnetic_order": "none"}, "notes_on_the_results": {"notes": ["Within 1.5 eV of the Fermi level the density of states, per eV and atom and averaged over about 0.1 eV, is highest (1.48) at +1.20 eV. Within 1.5 eV of the Fermi level it is lowest (0.19) at −0.85 eV."]}, "run_times": {"this_property": ["Our DFT code, r²SCAN single point with density of states (4 atoms, 10×10×10 k-mesh, 18×18×18 k-mesh for the density of states): 28 s on 4 vCPUs (AMD EPYC)."]}}